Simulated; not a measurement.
{"formula": "LaY3Ga2", "space_group": "Pmc2_1", "property": "electric field gradients and quadrupole couplings", "method": {"name": "r²SCAN", "program": "dft", "known_error": "In our tests on 74 crystals, none a known magnet or with a U, 83 quadrupole couplings lay typically 10% from the measured ones, but small ones can be far off, and in four salts with nearly degenerate d orbitals Fe's Mössbauer splittings were mostly 1.6 to 3 times too large."}, "notes": ["The gradients are for atoms at rest. Vzz is the tensor's principal value of largest size. A coupling is the size of eQVzz/h, for the isotope's tabulated quadrupole moment Q (Stone, IAEA, INDC(NDS)-0833, 2021). A site's number counts its element's sites in the structure's order.", "The gradients are those of the magnetic state, whose order, uneven filling of the orbitals or slight distortion can give a site a gradient or an asymmetry that the structure's symmetry forbids. Where it makes a site's atoms differ, the largest is given. An NQR line leaves out the hyperfine field of that order, which would split it.", "The remaining notes are on the crystal's structure and ground state.", "r²SCAN can give a metal moments that are too large, or that the real one lacks, and can choose the wrong order."], "caution": "Some of these results are doubtful; see the notes after them.", "values": {"sites": {"La": {"Vzz_1e21_V_per_m2": 10.2, "asymmetry": 0.45, "isotope": "139La", "quadrupole_coupling_size_MHz": 50.8, "highest_NQR_line_MHz": 10.7}, "Y1": {"Vzz_1e21_V_per_m2": 1.88, "asymmetry": 0.47}, "Y2": {"Vzz_1e21_V_per_m2": -0.32, "asymmetry": 0.02}, "Y3": {"Vzz_1e21_V_per_m2": -1.66, "asymmetry": 0.73}, "Ga1": {"Vzz_1e21_V_per_m2": 0.82, "asymmetry": 0.51, "Vzz_axis": "along b", "isotope": "69Ga", "quadrupole_coupling_size_MHz": 3.39, "highest_NQR_line_MHz": 1.76}, "Ga2": {"Vzz_1e21_V_per_m2": 0.71, "asymmetry": 0.35, "Vzz_axis": "towards a neighbouring Y", "isotope": "69Ga", "quadrupole_coupling_size_MHz": 2.95, "highest_NQR_line_MHz": 1.51}}}, "structure": {"cell": {"a": 4.651, "b": 8.962, "c": 8.067}, "sites": [["La", "2a", 0, 0.0856, 0], ["Y", "2a", 0, 0.3299, 0.3791], ["Y", "2b", 0.5, 0.1837, 0.668], ["Y", "2b", 0.5, 0.4162, 0.0517], ["Ga", "2a", 0, 0.3688, 0.7513], ["Ga", "2b", 0.5, 0.1351, 0.2877]], "relaxed_in": "r²SCAN", "starting_structure": "a calculated one from the Alexandria database"}, "ground_state": {"method": "r²SCAN", "program": "dft", "energy_above_hull_meV_per_atom": 31, "magnetic_order": "ferromagnetic"}, "notes_on_the_results": {"notes": ["By Löwdin's projections, Ga1's p orbital along the axis of Vzz holds 0.91 electrons, and the two across it 0.93 each on average; Ga2's p orbital along the axis of Vzz holds 0.92 electrons, and the two across it 0.91 each on average. These counts move charge from anions to cations, so they compare only between sites with like neighbours, and to about 0.03 electron. In our tests an imbalance of under 0.2 electron followed the gradient poorly.", "At La, Y1, Y2 and Y3, a coarser mesh of k-points may change the gradient by up to a quarter, or by 0.04 × 10²¹ V/m² where it is small.", "The remaining notes are on the crystal's structure and ground state.", "The crystal's relaxation moved far from the starting structure."]}, "run_times": {"this_property": ["r²SCAN single point with electric field gradients, 2 runs (12 atoms, spin-polarised): 86 s (270 k-points) and 3.0 min (588 k-points) on 16 vCPUs (AMD EPYC).", "r²SCAN single point (12 atoms, 280 k-points, spin-polarised): 1.9 min on 16 vCPUs (AMD EPYC).", "Together these used 1.7 vCPU-hours."]}}